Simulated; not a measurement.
{"series": "abstraction by a radical, as the face changes (reaction: H(g) + NH₂* → NH* + H₂(g); crystal: diamond; cover of the other sites: H; other atom's group: H; at a surface C atom)", "what_changes": "the face", "about": "These values are gathered from the members' own records, and the series may have further members that aren't given here. A pair of members is compared in the methods that have both. The methods disagree on it if two put it in opposite orders, each by more than any stated margin, and it's otherwise too close to tell if one is within that margin. Signs are counted likewise. A percentage is null where the mean size is within the margin. Agreement between methods doesn't show that they're right.", "quantities": [{"quantity": "the barrier from the lowest earlier minimum on the surface to the saddle, in eV", "methods_and_checks": ["Plane-wave PAW DFT on slabs in the DFT code, with no zero-point terms. A learned potential proposed the structures, r²SCAN+rVV10 converged them, and any other method is a single point on those. This sort of step missed our check against measurements. Against 3 measured activation energies for an H atom to take hydrogen from silicon or diamond, with zero-point terms added and the lowest of our mechanisms for each, r²SCAN+rVV10 was off by 0.15 eV on average (131% of their mean size), and too low in each. Most of that error is diamond's, as silicon has almost no barrier. RPBE has no dispersion term, so can put a state that dispersion binds, as it does a large adsorbed molecule, far too high. The methods' agreement is therefore also counted without it. A value “on a cluster” is a hybrid's on the slab, corrected to the named method on a cluster that is cut from it, and so isn't independent of that hybrid's."], "members": [{"member": "(001)-2×1", "r²SCAN+rVV10": 0.17, "CCSD(T) on a cluster": 0.48, "HSE06-D3(BJ)": 0.31, "rev-vdW-DF2": 0.1, "RPBE": 0.1, "ωB97M-V": 0.4}, {"member": "(110)", "r²SCAN+rVV10": 0.1, "CCSD(T) on a cluster": 0.32, "HSE06-D3(BJ)": 0.18, "rev-vdW-DF2": 0.05, "RPBE": 0.03}, {"member": "(111)", "r²SCAN+rVV10": 0.34, "CCSD(T) on a cluster": 0.6, "HSE06-D3(BJ)": 0.4, "rev-vdW-DF2": 0.24, "RPBE": 0.21, "ωB97M-V on a cluster": 0.51}]}, {"quantity": "the largest rise on the whole way from the reactants to the products, any desorption included, in eV", "methods_and_checks": ["Plane-wave PAW DFT on slabs in the DFT code, with no zero-point terms. A learned potential proposed the structures, r²SCAN+rVV10 converged them, and any other method is a single point on those. This sort of step missed our check against measurements. Against 3 measured activation energies for an H atom to take hydrogen from silicon or diamond, with zero-point terms added and the lowest of our mechanisms for each, r²SCAN+rVV10 was off by 0.15 eV on average (131% of their mean size), and too low in each. Most of that error is diamond's, as silicon has almost no barrier. RPBE has no dispersion term, so can put a state that dispersion binds, as it does a large adsorbed molecule, far too high. The methods' agreement is therefore also counted without it. A value “on a cluster” is a hybrid's on the slab, corrected to the named method on a cluster that is cut from it, and so isn't independent of that hybrid's."], "members": [{"member": "(001)-2×1", "r²SCAN+rVV10": 0.17, "CCSD(T) on a cluster": 0.49, "HSE06-D3(BJ)": 0.31, "rev-vdW-DF2": 0.1, "RPBE": 0.17, "ωB97M-V": 0.45}, {"member": "(110)", "r²SCAN+rVV10": 0.1, "CCSD(T) on a cluster": 0.33, "HSE06-D3(BJ)": 0.18, "rev-vdW-DF2": 0.07, "RPBE": 0.03, "ωB97M-V on a cluster": 0.31}, {"member": "(111)", "r²SCAN+rVV10": 0.34, "CCSD(T) on a cluster": 0.61, "HSE06-D3(BJ)": 0.41, "rev-vdW-DF2": 0.24, "RPBE": 0.28, "ωB97M-V on a cluster": 0.56}], "agreement": {"margin": 0.03, "all methods but CCSD(T) on a cluster and RPBE and ωB97M-V on a cluster": {"on_each_member's_sign": {"agree": 3, "disagree": 0}, "on_each_pair's_order": {"agree": 2, "disagree": 0, "too_close_to_tell": 1}}, "all methods": {"on_each_member's_sign": {"agree": 2, "disagree": 0, "too_close_to_tell": 1}, "on_each_pair's_order": {"agree": 2, "disagree": 0, "too_close_to_tell": 1}}, "HSE06-D3(BJ) against r²SCAN+rVV10": {"on_each_member's_sign": {"agree": 3, "disagree": 0}, "on_each_pair's_order": {"agree": 3, "disagree": 0}, "mean_difference": 0.0967, "mean_absolute_difference_as_percent_of_the_mean_size": 47.5, "mean_absolute_difference_in_changes_between_members_as_percent_of_their_mean_size": 29.2}, "rev-vdW-DF2 against r²SCAN+rVV10": {"on_each_member's_sign": {"agree": 3, "disagree": 0}, "on_each_pair's_order": {"agree": 2, "disagree": 0, "too_close_to_tell": 1}, "mean_difference": -0.0667, "mean_absolute_difference_as_percent_of_the_mean_size": 32.8, "mean_absolute_difference_in_changes_between_members_as_percent_of_their_mean_size": 29.2}, "CCSD(T) on a cluster against r²SCAN+rVV10": {"on_each_member's_sign": {"agree": 3, "disagree": 0}, "on_each_pair's_order": {"agree": 3, "disagree": 0}, "mean_difference": 0.273, "mean_absolute_difference_as_percent_of_the_mean_size": 134.4, "mean_absolute_difference_in_changes_between_members_as_percent_of_their_mean_size": 37.5}, "RPBE against r²SCAN+rVV10": {"on_each_member's_sign": {"agree": 2, "disagree": 0, "too_close_to_tell": 1}, "on_each_pair's_order": {"agree": 3, "disagree": 0}, "mean_difference": -0.0433, "mean_absolute_difference_as_percent_of_the_mean_size": 21.3, "mean_absolute_difference_in_changes_between_members_as_percent_of_their_mean_size": 29.2}, "ωB97M-V on a cluster against r²SCAN+rVV10": {"on_each_member's_sign": {"agree": 2, "disagree": 0}, "on_each_pair's_order": {"agree": 1, "disagree": 0}, "mean_difference": 0.215, "mean_absolute_difference_as_percent_of_the_mean_size": 97.7, "mean_absolute_difference_in_changes_between_members_as_percent_of_their_mean_size": 4.2}}}, {"quantity": "the saddle's energy from the gas, in eV", "methods_and_checks": ["Plane-wave PAW DFT on slabs in the DFT code, with no zero-point terms. A learned potential proposed the structures, r²SCAN+rVV10 converged them, and any other method is a single point on those. This sort of step missed our check against measurements. Against 3 measured activation energies for an H atom to take hydrogen from silicon or diamond, with zero-point terms added and the lowest of our mechanisms for each, r²SCAN+rVV10 was off by 0.15 eV on average (131% of their mean size), and too low in each. Most of that error is diamond's, as silicon has almost no barrier. RPBE has no dispersion term, so can put a state that dispersion binds, as it does a large adsorbed molecule, far too high. The methods' agreement is therefore also counted without it. A value “on a cluster” is a hybrid's on the slab, corrected to the named method on a cluster that is cut from it, and so isn't independent of that hybrid's."], "members": [{"member": "(001)-2×1", "r²SCAN+rVV10": 0.07, "CCSD(T) on a cluster": 0.49, "HSE06-D3(BJ)": 0.29, "rev-vdW-DF2": -0.04, "RPBE": 0.17, "ωB97M-V": 0.45}, {"member": "(110)", "r²SCAN+rVV10": -0.09, "CCSD(T) on a cluster": 0.33, "HSE06-D3(BJ)": 0.15, "rev-vdW-DF2": -0.21, "RPBE": 0.01, "ωB97M-V on a cluster": 0.31}, {"member": "(111)", "r²SCAN+rVV10": 0.19, "CCSD(T) on a cluster": 0.61, "HSE06-D3(BJ)": 0.41, "rev-vdW-DF2": 0.08, "RPBE": 0.28, "ωB97M-V on a cluster": 0.56}], "agreement": {"margin": 0.03, "all methods but CCSD(T) on a cluster and RPBE and ωB97M-V on a cluster": {"on_each_member's_sign": {"agree": 1, "disagree": 2}, "on_each_pair's_order": {"agree": 3, "disagree": 0}}, "all methods": {"on_each_member's_sign": {"agree": 1, "disagree": 2}, "on_each_pair's_order": {"agree": 3, "disagree": 0}}, "HSE06-D3(BJ) against r²SCAN+rVV10": {"on_each_member's_sign": {"agree": 2, "disagree": 1}, "on_each_pair's_order": {"agree": 3, "disagree": 0}, "mean_difference": 0.227, "mean_absolute_difference_as_percent_of_the_mean_size": 194.3, "mean_absolute_difference_in_changes_between_members_as_percent_of_their_mean_size": 7.1}, "rev-vdW-DF2 against r²SCAN+rVV10": {"on_each_member's_sign": {"agree": 2, "disagree": 1}, "on_each_pair's_order": {"agree": 3, "disagree": 0}, "mean_difference": -0.113, "mean_absolute_difference_as_percent_of_the_mean_size": 97.1, "mean_absolute_difference_in_changes_between_members_as_percent_of_their_mean_size": 3.6}, "CCSD(T) on a cluster against r²SCAN+rVV10": {"on_each_member's_sign": {"agree": 2, "disagree": 1}, "on_each_pair's_order": {"agree": 3, "disagree": 0}, "mean_difference": 0.42, "mean_absolute_difference_as_percent_of_the_mean_size": 360.0, "mean_absolute_difference_in_changes_between_members_as_percent_of_their_mean_size": 0.0}, "RPBE against r²SCAN+rVV10": {"on_each_member's_sign": {"agree": 2, "disagree": 0, "too_close_to_tell": 1}, "on_each_pair's_order": {"agree": 3, "disagree": 0}, "mean_difference": 0.0967, "mean_absolute_difference_as_percent_of_the_mean_size": 82.9, "mean_absolute_difference_in_changes_between_members_as_percent_of_their_mean_size": 3.6}, "ωB97M-V on a cluster against r²SCAN+rVV10": {"on_each_member's_sign": {"agree": 1, "disagree": 1}, "on_each_pair's_order": {"agree": 1, "disagree": 0}, "mean_difference": 0.385, "mean_absolute_difference_as_percent_of_the_mean_size": 275.0, "mean_absolute_difference_in_changes_between_members_as_percent_of_their_mean_size": 10.7}}}, {"quantity": "the adsorption energy, in eV", "methods_and_checks": ["Plane-wave PAW DFT on slabs in the DFT code, with no zero-point terms. A learned potential proposed the structures, r²SCAN+rVV10 converged them, and any other method is a single point on those. This sort of step missed our check against measurements. Against 3 measured activation energies for an H atom to take hydrogen from silicon or diamond, with zero-point terms added and the lowest of our mechanisms for each, r²SCAN+rVV10 was off by 0.15 eV on average (131% of their mean size), and too low in each. Most of that error is diamond's, as silicon has almost no barrier. RPBE has no dispersion term, so can put a state that dispersion binds, as it does a large adsorbed molecule, far too high. The methods' agreement is therefore also counted without it. A value “on a cluster” is a hybrid's on the slab, corrected to the named method on a cluster that is cut from it, and so isn't independent of that hybrid's."], "members": [{"member": "(001)-2×1", "r²SCAN+rVV10": -0.11, "CCSD(T) on a cluster": 0.01, "HSE06-D3(BJ)": -0.01, "rev-vdW-DF2": -0.13, "RPBE": 0.07, "ωB97M-V": 0.05}, {"member": "(110)", "r²SCAN+rVV10": -0.19, "CCSD(T) on a cluster": 0.01, "HSE06-D3(BJ)": -0.02, "rev-vdW-DF2": -0.26, "RPBE": -0.02, "ωB97M-V on a cluster": 0.06}, {"member": "(111)", "r²SCAN+rVV10": -0.14, "CCSD(T) on a cluster": 0.01, "HSE06-D3(BJ)": 0.0, "rev-vdW-DF2": -0.17, "RPBE": 0.07, "ωB97M-V on a cluster": 0.04}], "agreement": {"margin": 0.03, "all methods but CCSD(T) on a cluster and RPBE and ωB97M-V on a cluster": {"on_each_member's_sign": {"agree": 0, "disagree": 1, "too_close_to_tell": 2}, "on_each_pair's_order": {"agree": 0, "disagree": 0, "too_close_to_tell": 3}}, "all methods": {"on_each_member's_sign": {"agree": 0, "disagree": 3}, "on_each_pair's_order": {"agree": 0, "disagree": 0, "too_close_to_tell": 3}}, "HSE06-D3(BJ) against r²SCAN+rVV10": {"on_each_member's_sign": {"agree": 0, "disagree": 0, "too_close_to_tell": 3}, "on_each_pair's_order": {"agree": 0, "disagree": 0, "too_close_to_tell": 3}, "mean_difference": 0.137, "mean_absolute_difference_as_percent_of_the_mean_size": 93.2, "mean_absolute_difference_in_changes_between_members_as_percent_of_their_mean_size": 87.5}, "rev-vdW-DF2 against r²SCAN+rVV10": {"on_each_member's_sign": {"agree": 3, "disagree": 0}, "on_each_pair's_order": {"agree": 2, "disagree": 0, "too_close_to_tell": 1}, "mean_difference": -0.04, "mean_absolute_difference_as_percent_of_the_mean_size": 27.3, "mean_absolute_difference_in_changes_between_members_as_percent_of_their_mean_size": 62.5}, "CCSD(T) on a cluster against r²SCAN+rVV10": {"on_each_member's_sign": {"agree": 0, "disagree": 0, "too_close_to_tell": 3}, "on_each_pair's_order": {"agree": 0, "disagree": 0, "too_close_to_tell": 3}, "mean_difference": 0.157, "mean_absolute_difference_as_percent_of_the_mean_size": 106.8, "mean_absolute_difference_in_changes_between_members_as_percent_of_their_mean_size": 100.0}, "RPBE against r²SCAN+rVV10": {"on_each_member's_sign": {"agree": 0, "disagree": 2, "too_close_to_tell": 1}, "on_each_pair's_order": {"agree": 2, "disagree": 0, "too_close_to_tell": 1}, "mean_difference": 0.187, "mean_absolute_difference_as_percent_of_the_mean_size": 127.3, "mean_absolute_difference_in_changes_between_members_as_percent_of_their_mean_size": 50.0}, "ωB97M-V on a cluster against r²SCAN+rVV10": {"on_each_member's_sign": {"agree": 0, "disagree": 2}, "on_each_pair's_order": {"agree": 0, "disagree": 0, "too_close_to_tell": 1}, "mean_difference": 0.215, "mean_absolute_difference_as_percent_of_the_mean_size": 130.3, "mean_absolute_difference_in_changes_between_members_as_percent_of_their_mean_size": 140.0}}}, {"quantity": "the reaction energy, in eV", "methods_and_checks": ["Plane-wave PAW DFT on slabs in the DFT code, with no zero-point terms. A learned potential proposed the structures, r²SCAN+rVV10 converged them, and any other method is a single point on those. This sort of step missed our check against measurements. Against 3 measured activation energies for an H atom to take hydrogen from silicon or diamond, with zero-point terms added and the lowest of our mechanisms for each, r²SCAN+rVV10 was off by 0.15 eV on average (131% of their mean size), and too low in each. Most of that error is diamond's, as silicon has almost no barrier. RPBE has no dispersion term, so can put a state that dispersion binds, as it does a large adsorbed molecule, far too high. The methods' agreement is therefore also counted without it. A value “on a cluster” is a hybrid's on the slab, corrected to the named method on a cluster that is cut from it, and so isn't independent of that hybrid's."], "members": [{"member": "(001)-2×1", "r²SCAN+rVV10": -0.38, "CCSD(T) on a cluster": -0.16, "HSE06-D3(BJ)": -0.15, "rev-vdW-DF2": -0.43, "RPBE": -0.46, "ωB97M-V": -0.15}, {"member": "(110)", "r²SCAN+rVV10": -0.55, "CCSD(T) on a cluster": -0.36, "HSE06-D3(BJ)": -0.31, "rev-vdW-DF2": -0.61, "RPBE": -0.63, "ωB97M-V on a cluster": -0.33}, {"member": "(111)", "r²SCAN+rVV10": -0.31, "CCSD(T) on a cluster": -0.15, "HSE06-D3(BJ)": -0.1, "rev-vdW-DF2": -0.35, "RPBE": -0.39, "ωB97M-V on a cluster": -0.12}], "agreement": {"margin": 0.03, "all methods but CCSD(T) on a cluster and RPBE and ωB97M-V on a cluster": {"on_each_member's_sign": {"agree": 3, "disagree": 0}, "on_each_pair's_order": {"agree": 3, "disagree": 0}}, "all methods": {"on_each_member's_sign": {"agree": 3, "disagree": 0}, "on_each_pair's_order": {"agree": 2, "disagree": 0, "too_close_to_tell": 1}}, "HSE06-D3(BJ) against r²SCAN+rVV10": {"on_each_member's_sign": {"agree": 3, "disagree": 0}, "on_each_pair's_order": {"agree": 3, "disagree": 0}, "mean_difference": 0.227, "mean_absolute_difference_as_percent_of_the_mean_size": 54.8, "mean_absolute_difference_in_changes_between_members_as_percent_of_their_mean_size": 12.5}, "rev-vdW-DF2 against r²SCAN+rVV10": {"on_each_member's_sign": {"agree": 3, "disagree": 0}, "on_each_pair's_order": {"agree": 3, "disagree": 0}, "mean_difference": -0.05, "mean_absolute_difference_as_percent_of_the_mean_size": 12.1, "mean_absolute_difference_in_changes_between_members_as_percent_of_their_mean_size": 8.3}, "CCSD(T) on a cluster against r²SCAN+rVV10": {"on_each_member's_sign": {"agree": 3, "disagree": 0}, "on_each_pair's_order": {"agree": 2, "disagree": 0, "too_close_to_tell": 1}, "mean_difference": 0.19, "mean_absolute_difference_as_percent_of_the_mean_size": 46.0, "mean_absolute_difference_in_changes_between_members_as_percent_of_their_mean_size": 25.0}, "RPBE against r²SCAN+rVV10": {"on_each_member's_sign": {"agree": 3, "disagree": 0}, "on_each_pair's_order": {"agree": 3, "disagree": 0}, "mean_difference": -0.08, "mean_absolute_difference_as_percent_of_the_mean_size": 19.4, "mean_absolute_difference_in_changes_between_members_as_percent_of_their_mean_size": 0.0}, "ωB97M-V on a cluster against r²SCAN+rVV10": {"on_each_member's_sign": {"agree": 2, "disagree": 0}, "on_each_pair's_order": {"agree": 1, "disagree": 0}, "mean_difference": 0.205, "mean_absolute_difference_as_percent_of_the_mean_size": 47.7, "mean_absolute_difference_in_changes_between_members_as_percent_of_their_mean_size": 12.5}}}]}